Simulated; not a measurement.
{"formula": "Ti(PO4)F", "space_group": "C2/c", "property": "refractive index and optical absorption", "method": {"name": "r²SCAN by independent particles, moved to HSE06's gap, without excitons, local fields, phonons or spin–orbit coupling", "program": "dft", "known_error": "In our tests on 54 crystals with direct gaps over 1.2 eV, it missed the refractive index measured below the gap by 3% on average, while Abbe numbers were about a quarter too high, and absorption near the edge was often only half the measured."}, "notes": ["The onsets share the error of HSE06's gap. In our tests on 35 oxides of early transition metals to which it gave over 4 eV, HSE06's gap was always wider than the measured one, mostly an edge of absorption, by 1.0 eV on average.", "Coordinates of k are in the reciprocal axes of the conventional cell.", "The remaining notes are on the crystal's structure and ground state.", "In a wide-gap oxide of Ti, V, Nb, Ta, Mo or W, the gap in r²SCAN is typically 0 to 15% below the measured edge of absorption, by our tests."], "values": {"refractive_index_at_long_wavelengths": 1.88, "electronic_permittivity": 3.52, "refractive_index_at_589_nm": 1.93, "refractive_index_at_589_nm_by_polarisation": {"at 58° from a": 1.8, "along b": 1.98, "at 29° from c": 2.01}, "birefringence_at_long_wavelengths": 0.183, "birefringence_at_589_nm": 0.215, "abbe_number": 21, "onset_of_direct_absorption_at_1_per_μm_eV": 4.48, "onset_above_band_gap_eV": 0.18, "onset_of_direct_absorption_at_10_per_μm_eV": 4.61, "direct_absorption_at_589_nm_per_μm": 0, "efficiency_of_an_ideal_solar_cell_0.5_μm_thick_by_direct_absorption_percent": 0.0}, "structure": {"cell": {"a": 7.334, "b": 7.122, "c": 7.317, "beta": 118.73}, "sites": [["Ti", "4c", 0.25, 0.25, 0], ["P", "4e", 0, 0.1286, 0.25], ["O", "8f", 0.1034, 0.2539, 0.1567], ["O", "8f", 0.1644, 0.0027, 0.4199], ["F", "4e", 0, 0.6684, 0.25]], "relaxed_in": "r²SCAN", "starting_structure": "a calculated one from the Materials Project"}, "ground_state": {"method": "r²SCAN", "program": "dft", "energy_above_hull_meV_per_atom": 0, "magnetic_order": "none"}, "notes_on_the_results": {"notes": ["Every transition is moved up by 1.29 eV, which makes the least direct gap 4.42 eV, as in HSE06. The band gap in HSE06 is 4.30 eV, and without phonons nothing is absorbed between the two.", "The transition across r²SCAN's least direct gap, at the zone-boundary point k = (0.5, 0.5, −0.5), is forbidden or nearly so: its Kane energy 2|p|²/m is under 0.01 eV. The first transition at that point whose mean Kane energy is 1 eV or more lies 2.94 eV higher.", "Some polarisation reaches 1 per μm at 4.44 eV, and at 4.72 eV all of them do, a spread of 0.28 eV. The first polarisation lies at 29° from c and the last at 52° from a, 84° apart.", "Up to 11 eV, the mean ε₂, smoothed, has peaks of 6.6 at 5.2 eV, 2.5 at 6.3 eV, 2.0 at 9.0 eV and 2.0 at 10.4 eV.", "The remaining notes are on the crystal's structure and ground state.", "The crystal's relaxation began in space group P-1 with 14 atoms in the primitive cell, and ended within 0.03 Å of the higher symmetry of space group C2/c."]}, "run_times": {"this_property": ["HSE06 single point with band energies (14 atoms, 36 k-points, bands at 7 k-points): 17 s on 16 vCPUs (AMD EPYC).", "r²SCAN single point with independent-particle optics, 2 runs (14 atoms, 120 k-points): 23 s (1 k-point for the optics, 32 empty bands) and 6.5 min (49 empty bands) on 4 vCPUs (AMD EPYC).", "Together these used 32 vCPU-minutes."]}}